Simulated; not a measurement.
{"material": "amorphous SiO₂/largely crystalline HfO₂ with an oxide layer of P, at 3.6×10¹⁴ cations/cm²", "family": "thinner and thicker dipole layers between amorphous silica and largely crystalline hafnia", "design": {"dopant": "P", "codopant": null, "share": 50, "cations": 4}, "added_cations_1e14_per_cm2": {"P": 3.63}, "method": "Learned potentials made this structure. NEP89 quenched the two films, and PET-MAD relaxed them, and then, with every mass set to 25 u, melted the middle of the stack at 5000 K, held it at 3200 K for 4.5 ps, cooled it to 1400 K in 9 ps and then to 100 K, and relaxed it. r²SCAN at 500 eV (PAW, Γ point, dipole correction) then relaxed it for up to 12 steps, towards 0.12 eV/Å. Atoms tagged 0 stayed where the potentials put them, and those tagged 2 moved as one body. The undoped stacks' and crystalline oxides' values were calculated beforehand in the DFT code, with the same PAW files. A threshold shift is the vacuum step of a blank, which is the same stack with a layer of HfO₂, less this stack's. In trials with P alone, at eight cations a cell, no chain of bonds joined the silica to the hafnia in 3 of 16 cells. The shift of such a cell is that of two separate faces with the oxide between them, and not of a bonded gate stack. The blank's layer has as many cations as this one. What HSE06 adds to the blank is taken from a blank with eight. No cell was tested for whether bonds still join the silica to the hafnia.", "check_against_measurements": "At this dose the method failed its check. With La, Al and Y, mean shifts from the blank were 0.165 V off, where predicting no shift gives 0.166, though the three came out in the measured order. From the stack with no layer, which wasn't the check's zero, they were 0.05 V off. The measured values were interpolated or scaled from other doses, and the other elements and quantities are unchecked at this one. No measured shift was compared for P.", "limits": "There is no silicon channel, gate metal or fixed charge, and the layer was put at the interface by hand. The potentials have no explicit long-range electrostatics. PET-MAD's energies favour large dipoles more than r²SCAN's do, so it probably exaggerates differences between layers. The slab's free faces can set its gap. The melt's height is fixed by an assumed volume for each oxide, which the added thickness mostly repeats.", "note": "This is one small glass. Its step scatters from glass to glass by 0.6 to 1.2 V, depending on the layer, so only the mean of many is a prediction. A state's shares are as the DFT code divides it among the atoms, and another division would give other shares.", "zero_of_the_shifts": "The blank only adds HfO₂ to HfO₂, which should shift nothing, yet its vacuum step lies 0.21 ± 0.05 V from that of the stack with no layer, for an unknown cause. So the zero of these shifts is unsure by about that much, and those from the blank were mostly more negative than the measured ones.", "threshold_shift_of_all_cells_V": {"mean": -0.43, "standard_error": 0.091, "cells": 123, "mean_from_the_stack_with_no_layer": -0.207}, "r2SCAN": {"vacuum_step_hafnia_less_silica_eV": -2.403, "slab_gap_eV": 4.041, "highest_filled_state_shares": {"Si": 0.01, "O": 0.94, "Hf": 0.01, "P": 0.04}, "lowest_empty_state_shares": {"Si": 0.0, "O": 0.38, "Hf": 0.6, "P": 0.01}, "threshold_shift_V": 1.25, "largest_force_left_eV_per_angstrom": 0.073, "dopants": {"P": {"effective_coordination_number": 3.9, "oxygen_bond_angstrom": 1.541, "share_of_its_oxygens_on_Si": 0.06, "share_of_its_oxygens_on_Hf": 0.88}}, "Si_O_Si_bridges": 46, "oxygens_on_one_Si": 4, "O_O_bonds": 0}, "structure_from_the_learned_potentials": {"cell_angstrom": [10.5, 10.5, 29.0], "elements": "Si O O O O Si O Si O O O O O O O O Si O O O O Si Si O Si Si Si Si O O O O O O O O O Si O O O Si Si O O O Si O Si Si Si Si O O Si O O O O O O O Si Si O O Si Si O Si O O Hf O O O Hf O O Hf O Hf Hf Hf O O O Hf Hf Hf O O O O O O O O O O O Hf O Hf Hf O O O Hf Hf O Hf O Hf O O O O O Hf Hf O O O O O Hf O O O O Hf Hf O Hf O O O O O O O Hf Hf O O P O O O P O O O O P O P", "tags": "11111001100110100000000001110111011111111100100110011011011010110000000121211111112121121212121212212222112111111121222221222111221221112222122211111111111111", "positions_angstrom": [[1.882, 9.388, 11.47], [6.07, 3.481, 11.432], [9.013, 10.049, 13.276], [2.684, 7.973, 11.241], [4.096, 0.326, 10.455], [8.188, 0.898, 7.07], [1.486, 5.811, 5.421], [3.715, 1.032, 11.843], [1.02, 6.253, 12.332], [5.612, 6.841, 7.418], [10.018, 4.666, 8.681], [8.409, 3.404, 10.44], [9.704, 4.967, 13.63], [2.063, 1.444, 8.041], [8.743, 9.122, 10.704], [3.98, 1.221, 6.093], [5.26, 0.381, 6.663], [0.76, 6.857, 7.737], [5.217, 0.581, 8.264], [10.128, 4.132, 6.174], [8.543, 2.496, 7.397], [6.962, 6.324, 8.216], [1.515, 7.2, 6.33], [6.756, 0.891, 6.258], [4.861, 9.972, 9.372], [2.24, 6.414, 11.283], [9.809, 2.695, 10.896], [9.648, 0.982, 13.641], [9.312, 0.175, 6.096], [6.928, 2.755, 13.93], [7.626, 5.413, 12.139], [3.339, 5.282, 11.682], [3.102, 7.544, 6.544], [0.468, 9.002, 12.1], [5.079, 1.345, 12.653], [2.722, 10.384, 12.453], [6.245, 9.397, 9.99], [0.522, 4.764, 12.737], [1.592, 10.229, 10.122], [10.45, 1.732, 9.713], [6.731, 5.424, 9.613], [5.706, 2.842, 12.893], [1.259, 4.335, 6.135], [4.125, 8.691, 8.679], [1.685, 5.918, 9.867], [7.865, 5.227, 7.351], [2.407, 1.551, 6.411], [9.023, 7.454, 12.828], [8.481, 6.041, 13.376], [0.943, 5.465, 8.558], [9.067, 4.085, 7.43], [7.738, 9.161, 9.426], [8.936, 1.508, 14.978], [0.387, 9.993, 7.96], [9.361, 8.88, 12.196], [1.473, 4.794, 17.001], [1.448, 0.438, 5.715], [9.602, 1.836, 12.272], [2.997, 2.499, 11.668], [7.754, 7.709, 8.649], [0.269, 3.917, 11.36], [8.077, 10.421, 8.415], [7.225, 4.474, 10.871], [3.151, 3.896, 12.539], [0.643, 8.482, 5.778], [5.111, 9.277, 6.339], [0.287, 9.986, 6.337], [4.492, 8.036, 7.222], [2.027, 2.975, 5.677], [0.948, 0.635, 8.962], [1.867, 4.512, 7.638], [0.574, 6.586, 18.59], [8.4, 9.728, 22.04], [3.497, 9.025, 17.572], [4.519, 9.721, 23.526], [5.791, 9.857, 19.612], [9.624, 0.886, 19.344], [3.197, 9.757, 19.947], [5.868, 7.943, 17.893], [4.346, 10.41, 16.256], [9.468, 4.833, 17.732], [4.465, 8.216, 19.299], [0.565, 0.967, 23.137], [1.956, 10.165, 18.351], [7.285, 0.979, 21.757], [3.75, 6.323, 19.772], [8.604, 6.106, 19.962], [5.817, 0.974, 23.151], [7.067, 6.811, 16.573], [3.157, 6.212, 22.046], [4.796, 8.749, 15.162], [1.71, 9.714, 23.565], [6.037, 2.86, 19.589], [4.519, 6.216, 23.528], [6.367, 5.434, 18.75], [1.712, 6.212, 23.565], [8.496, 0.66, 17.726], [6.964, 6.228, 23.579], [1.714, 2.713, 23.564], [0.331, 9.456, 19.178], [4.569, 4.472, 21.563], [0.567, 7.965, 23.142], [4.565, 0.969, 21.565], [0.566, 4.465, 23.14], [2.18, 2.975, 17.974], [7.176, 8.732, 15.796], [4.522, 2.724, 23.52], [0.896, 4.097, 19.177], [7.152, 1.826, 15.684], [9.652, 7.785, 19.416], [1.793, 4.032, 13.444], [4.915, 1.243, 19.416], [4.474, 3.765, 13.44], [8.001, 4.337, 19.068], [9.812, 0.979, 21.553], [3.401, 2.838, 19.825], [9.817, 7.973, 21.558], [4.57, 7.964, 21.568], [9.77, 9.728, 23.511], [5.816, 4.474, 23.153], [8.402, 6.228, 22.046], [6.926, 3.495, 17.102], [7.287, 7.976, 21.76], [6.965, 2.726, 23.573], [6.962, 9.726, 23.57], [8.446, 7.835, 17.808], [4.77, 4.551, 19.542], [7.821, 6.233, 14.851], [2.038, 0.964, 21.749], [9.771, 6.223, 23.519], [8.699, 2.624, 19.866], [8.4, 2.729, 22.042], [3.155, 9.715, 22.048], [8.451, 9.628, 19.865], [7.225, 9.596, 18.141], [5.601, 5.352, 16.09], [9.814, 4.476, 21.557], [2.043, 7.963, 21.756], [7.287, 4.481, 21.762], [2.039, 4.464, 21.751], [0.963, 1.464, 18.729], [9.773, 2.724, 23.513], [5.818, 7.972, 23.155], [3.155, 2.716, 22.042], [0.74, 0.91, 14.14], [3.436, 1.163, 17.87], [6.198, 9.155, 14.604], [5.916, 0.614, 17.417], [6.093, 0.226, 14.917], [1.257, 10.314, 16.388], [1.588, 0.972, 15.422], [5.124, 2.714, 15.748], [6.545, 8.736, 13.256], [3.06, 0.796, 15.009], [4.248, 3.953, 17.625], [5.453, 3.927, 16.586], [1.467, 2.304, 16.16], [0.472, 5.124, 18.103]]}, "structure_after_r2SCAN": {"cell_angstrom": [10.5, 10.5, 29.0], "elements": "Si O O O O Si O Si O O O O O O O O Si O O O O Si Si O Si Si Si Si O O O O O O O O O Si O O O Si Si O O O Si O Si Si Si Si O O Si O O O O O O O Si Si O O Si Si O Si O O Hf O O O Hf O O Hf O Hf Hf Hf O O O Hf Hf Hf O O O O O O O O O O O Hf O Hf Hf O O O Hf Hf O Hf O Hf O O O O O Hf Hf O O O O O Hf O O O O Hf Hf O Hf O O O O O O O Hf Hf O O P O O O P O O O O P O P", "tags": "11111001100110100000000001110111011111111100100110011011011010110000000121211111112121121212121212212222112111111121222221222111221221112222122211111111111111", "positions_angstrom": [[1.808, 9.356, 11.482], [6.021, 3.438, 11.381], [8.797, 9.957, 13.191], [2.595, 7.938, 11.261], [4.042, 0.326, 10.416], [8.188, 0.898, 7.07], [1.486, 5.811, 5.421], [3.646, 1.007, 11.804], [0.919, 6.185, 12.321], [5.612, 6.841, 7.418], [10.018, 4.666, 8.681], [8.333, 3.42, 10.268], [9.628, 4.932, 13.666], [2.063, 1.444, 8.041], [8.761, 9.056, 10.655], [3.98, 1.221, 6.093], [5.26, 0.381, 6.663], [0.76, 6.857, 7.737], [5.217, 0.581, 8.264], [10.128, 4.132, 6.174], [8.543, 2.496, 7.397], [6.962, 6.324, 8.216], [1.515, 7.2, 6.33], [6.756, 0.891, 6.258], [4.861, 9.972, 9.372], [2.163, 6.381, 11.307], [9.67, 2.659, 10.811], [9.352, 0.933, 13.462], [9.312, 0.175, 6.096], [6.798, 2.742, 13.936], [7.598, 5.329, 12.075], [3.264, 5.26, 11.714], [3.102, 7.544, 6.544], [0.404, 8.983, 12.157], [5.011, 1.324, 12.609], [2.694, 10.34, 12.431], [6.247, 9.416, 10.0], [0.432, 4.7, 12.754], [1.527, 10.218, 10.147], [10.419, 1.725, 9.681], [6.658, 5.435, 9.59], [5.633, 2.821, 12.838], [1.259, 4.335, 6.135], [4.125, 8.691, 8.679], [1.655, 5.874, 9.888], [7.865, 5.227, 7.351], [2.407, 1.551, 6.411], [8.923, 7.392, 12.82], [8.391, 5.962, 13.332], [0.943, 5.465, 8.558], [9.067, 4.085, 7.43], [7.729, 9.16, 9.408], [8.741, 1.394, 14.873], [0.387, 9.993, 7.96], [9.296, 8.801, 12.163], [0.985, 4.687, 16.802], [1.448, 0.438, 5.715], [9.199, 1.764, 12.096], [2.913, 2.469, 11.653], [7.754, 7.709, 8.649], [0.139, 3.804, 11.426], [8.077, 10.421, 8.415], [7.155, 4.44, 10.792], [3.065, 3.86, 12.529], [0.643, 8.482, 5.778], [5.111, 9.277, 6.339], [0.287, 9.986, 6.337], [4.492, 8.036, 7.222], [2.027, 2.975, 5.677], [0.948, 0.635, 8.962], [1.867, 4.512, 7.638], [0.094, 6.43, 18.41], [7.875, 9.598, 21.772], [3.12, 8.998, 17.282], [3.994, 9.591, 23.258], [5.281, 9.68, 19.424], [9.141, 0.743, 19.061], [2.647, 9.626, 19.667], [5.412, 7.762, 17.709], [3.981, 10.465, 15.993], [8.968, 4.71, 17.525], [3.955, 8.103, 19.019], [0.04, 0.837, 22.869], [1.49, 10.04, 18.002], [6.76, 0.849, 21.489], [3.234, 6.192, 19.51], [8.091, 6.006, 19.717], [5.292, 0.844, 22.882], [6.664, 6.613, 16.379], [2.632, 6.082, 21.778], [4.338, 8.834, 14.825], [1.185, 9.584, 23.296], [5.524, 2.741, 19.405], [3.994, 6.086, 23.26], [5.873, 5.303, 18.509], [1.187, 6.082, 23.297], [8.006, 0.517, 17.428], [6.44, 6.098, 23.31], [1.19, 2.583, 23.296], [-0.161, 9.325, 18.811], [4.044, 4.342, 21.295], [0.043, 7.835, 22.873], [4.041, 0.839, 21.297], [0.042, 4.334, 22.872], [1.684, 2.855, 17.741], [6.655, 8.515, 15.633], [3.998, 2.594, 23.252], [0.373, 3.934, 18.958], [6.97, 1.677, 15.622], [9.192, 7.658, 19.166], [1.721, 3.99, 13.455], [4.426, 1.109, 19.178], [4.408, 3.739, 13.397], [7.5, 4.205, 18.88], [9.287, 0.849, 21.285], [2.893, 2.725, 19.565], [9.292, 7.843, 21.29], [4.045, 7.834, 21.3], [9.245, 9.598, 23.243], [5.291, 4.344, 22.884], [7.878, 6.098, 21.778], [6.551, 3.361, 16.978], [6.763, 7.846, 21.492], [6.44, 2.595, 23.304], [6.437, 9.595, 23.302], [7.986, 7.697, 17.591], [4.261, 4.436, 19.274], [7.599, 6.106, 14.747], [1.514, 0.834, 21.481], [9.246, 6.092, 23.251], [8.198, 2.458, 19.595], [7.876, 2.598, 21.774], [2.63, 9.585, 21.779], [7.966, 9.517, 19.607], [6.707, 9.414, 17.939], [5.25, 5.127, 15.826], [9.289, 4.346, 21.289], [1.518, 7.833, 21.488], [6.762, 4.351, 21.494], [1.514, 4.334, 21.483], [0.477, 1.318, 18.439], [9.248, 2.594, 23.245], [5.293, 7.842, 22.887], [2.63, 2.586, 21.774], [0.485, 0.956, 13.796], [2.958, 1.079, 17.624], [5.816, 9.077, 14.399], [5.451, 0.494, 17.331], [5.888, 0.128, 14.825], [0.953, 10.256, 16.004], [1.256, 0.985, 15.118], [4.838, 2.447, 15.614], [6.244, 8.66, 13.078], [2.746, 0.948, 14.774], [3.82, 3.8, 17.344], [5.082, 3.726, 16.379], [0.997, 2.255, 15.92], [-0.028, 4.981, 17.898]]}, "run_times": ["melt and quench of 2 cells with the learned potential PET-MAD, 64 runs (158 atoms): 2,179 to 6,415 s each on 4 vCPUs (AMD EPYC, Intel Xeon).", "r²SCAN relaxation, 128 runs (158 atoms): 103 to 735 s each on 16 vCPUs (AMD EPYC, Intel Xeon).", "HSE06 single point, 4 runs (158 atoms): 361 to 470 s each on 16 vCPUs (AMD EPYC)."]}